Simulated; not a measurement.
{"formula": "BaHfOS2", "space_group": "P4/mmm", "property": "relaxed structure and formation energy", "method": {"name": "r²SCAN", "program": "dft", "known_error": "On compounds other than oxides and halides in our tests, it missed measured formation enthalpies by 0.06 eV per atom and volumes by 1.6% on average. Its competing phases and elements may have used any of our builds. Put on one zero, their energies agreed within 0.13 meV per atom in nine of ten, but about one magnetic run in fifty ended in another state."}, "notes": ["A learned potential took the relaxation's first steps, and DFT finished it. No distortion of lower symmetry was looked for, except any that an order of spins or orbitals brings, so the crystal may be unstable against one.", "The values with spin–orbit coupling rest on a further run, with no atom moved. All the others leave it out.", "The hull is built from a list of measured and predicted phases of these elements, in the same method. Most of those were relaxed by a learned potential and then loosely by DFT, which in a few left the potential's cell as it was.", "In our tests the cohesive energies of 22 transition metals missed by 0.4 eV per atom on average, and a compound carries its elements' errors in proportion.", "Our list of phases has no other structure of this formula, so none was compared.", "The gap in r²SCAN is typically 20 to 30% too narrow, by our tests."], "values": {"formation_energy_eV_per_atom": -2.619, "energy_above_hull_meV_per_atom": 89, "cohesive_energy_eV_per_atom": 6.05, "band_gap_eV": 1.53, "gap_is_direct": false, "least_direct_gap_eV": 1.62, "density_g_per_cm3": 6.15, "volume_Å3_per_atom": 21.36, "magnetic_order": "none", "formation_energy_with_spin_orbit_eV_per_atom": -2.617, "band_gap_with_spin_orbit_eV": 1.5, "least_direct_gap_with_spin_orbit_eV": 1.55, "dimensions_of_bonding": 3, "is_polar": false, "nearest_neighbours_Å": {"Hf–O": 2.03, "Hf–S": 2.56, "Ba–S": 3.27}, "neighbours": {"Ba": "8 S at 3.27 Å and 4 O at 3.63 Å [distorted BaS₈O₄ cuboctahedron]", "Hf": "2 O at 2.03 Å (180° apart) and 4 S at 2.56 Å [HfO₂S₄ octahedron]", "O": "2 Hf at 2.03 Å (180° apart) and 4 Ba at 3.63 Å", "S": "2 Hf at 2.56 Å (180° apart) and 4 Ba at 3.27 Å"}, "lowest_mixture_of_other_formulas": [{"formula": "Ba2HfS4", "space_group": "I4/mmm", "share_of_atoms": 0.7, "formation_energy_eV_per_atom": -2.239, "structure_is_from": "the Materials Project"}, {"formula": "HfO2", "space_group": "P2_1/c", "share_of_atoms": 0.3, "formation_energy_eV_per_atom": -3.802, "structure_is_from": "the Materials Project"}], "energy_above_that_mixture_meV_per_atom": 89}, "structure": {"cell": {"a": 5.128, "c": 4.062}, "sites": [["Ba", "1a", 0, 0, 0], ["Hf", "1d", 0.5, 0.5, 0.5], ["O", "1c", 0.5, 0.5, 0], ["S", "2e", 0, 0.5, 0.5]], "relaxed_in": "r²SCAN", "before_relaxation": {"source": "a calculated one from the Alexandria database", "space_group": "P4/mmm", "cell": {"a": 5.147, "c": 4.083}, "sites": [["Ba", "1a", 0, 0, 0], ["Hf", "1d", 0.5, 0.5, 0.5], ["O", "1c", 0.5, 0.5, 0], ["S", "2e", 0, 0.5, 0.5]]}}, "notes_on_the_results": {"notes": ["Through its 4 O and 8 S, Ba shares faces with 6 Ba and 8 Hf, and corners with 12 Ba. Through its 2 O and 4 S, Hf shares faces with 8 Ba, and corners with 6 Hf (Hf–O/S–Hf 180°).", "The formation energy is relative to bcc Ba, hcp Hf, O₂ molecules and orthorhombic S₈.", "No moments survive from a start with parallel spins.", "The band gap is indirect, from A to Γ. The least direct gap lies at Γ."]}, "run_times": {"relaxation_and_ground_state": ["The learned potential PET-MAD, first guess at the structure, which DFT may not use (5 atoms): 15 s on 4 vCPUs (AMD EPYC).", "r²SCAN single point, 3 runs (5 atoms): from 5 s (54 k-points) to 9 s (96 k-points, spin-polarised) on 4 vCPUs (AMD EPYC), summing to 21 s.", "r²SCAN relaxation (5 atoms, 96 k-points, 5 steps): 9 s on 4 vCPUs (AMD EPYC).", "r²SCAN single point with band energies, 2 runs (5 atoms, 96 k-points): 6 s (bands at 12 k-points) and 9 s (bands at 73 k-points) on 4 vCPUs (AMD EPYC).", "r²SCAN+SOC single point with band energies (5 atoms, 54 k-points, bands at 11 k-points): 10 s on 4 vCPUs (AMD EPYC).", "Together these used 4.7 vCPU-minutes."]}}